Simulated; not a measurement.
{"material": "Im-3m V(110) on Pnma NiGe(011)", "family": "joints between two conductors", "design": {"substrate": "NiGe", "film": "V", "fit": 1}, "method": "One abrupt interface between two stoichiometric slabs in vacuum, at 0 K, with the film strained to the substrate. Indices are on the axes of each space group's standard setting. Each crystal was relaxed beforehand in r²SCAN+rVV10 in VASP. The learned potential PET-MAD ranked its faces and endings, and with D3 chose the arrangement, and but for magnetic metals and some other magnets set the film's thinning and inner displacements and each slab's far face, which DFT holds as they are. r²SCAN+rVV10 in our DFT code (PAW, 480 eV, dipole correction) relaxed up to 6 Å on each side of the interface, and the same atoms of each slab alone, for up to three pairs of endings. The values are those of the pair with the highest work of separation less the cost of its two cuts, which is the potential's less what the bare slabs gain in DFT.", "check_against_measurements": {"summary": "The works were compared with published values for 30 pairs. The 6 pairs of solid elements, whose values rest on estimated surface energies, were 0.27 J/m² off (root mean square), but the 24 of a metal on a carbide, nitride or boride, mostly measured as liquid drops and then raised by 28% (the median by which the solid metals' calculated surface energies exceed their liquids' measured surface tensions), were 1.3 J/m² too high on average, and their differences hardly beat predicting none (1.15 against 1.26 J/m²). The work functions of 41 faces, nearly all of elements, were 0.31 eV off, and 0.11 eV too low on average. Works between other compounds, and the distance, are unchecked. About a fifth of the library was added after this comparison: most of its magnets, ordered alloys and semimetals, every crystal of over 24 atoms, and those with Pr, Nd or a noble gas.", "properties": {"work of separation": {"bar": "missed, with an error in a change of 1.18 J/m², against a bar of 0.45 and 1.44 for predicting no change", "least_change_taken_as_resolved": "1.45 J/m²"}, "contact potential": {"bar": "missed, with an error in a change of 0.41 eV, against a bar of 0.30 and 0.82 for predicting no change", "least_change_taken_as_resolved": "0.45 eV"}}}, "warnings": ["V is taken to have no magnetic order, and so has no spin here, whether or not r²SCAN would give it a moment.", "Nothing tests how far the two crystals would react in time, or whether this interface could be grown. Other faces, endings or oxygen contents can give very different values."], "substrate": {"formula": "NiGe", "space_group": "Pnma", "lattice_lengths_A": [5.315, 3.426, 5.777], "face": "(011)", "cells_in_the_ending": 1, "outer_planes_before_relaxing": "Ge₂, Ni₂ at 0.8 Å, Ni₂ at 1.2 Å, Ge₂ at 2.0 Å", "on_the_relaxed_bare_face": "each element's outermost atom lies at a depth of 0.0 Å for Ge and 0.9 Å for Ni", "bare_work_function_eV": 4.8}, "film": {"formula": "V", "space_group": "Im-3m", "lattice_lengths_A": [2.979, 2.979, 2.979], "face": "(110)", "cells_in_the_ending": 1, "outer_planes_before_relaxing": "V, V at 2.1 Å", "note": "The lattice lengths are the unstrained crystal's, and the bare levels the strained film's.", "bare_work_function_eV": 4.82}, "fit": "11 cells of V(110) on 2 of NiGe(011), with [3-3-1] along [01-1], in 71.4 Å² and 130 atoms; the film is strained by +4.1% and −0.7% in the plane and −3.0% along its normal", "values": {"work_of_separation_J_per_m2": 3.77, "shortest_distance_across_A": 2.39, "contact_potential_eV": 0.02}, "standard_errors": {}, "definitions": {"work_of_separation_J_per_m2": "The energy to part the interface into two relaxed slabs, with the film still strained.", "shortest_distance_across_A": "The shortest distance between an atom of the substrate and one of the film.", "contact_potential_eV": "The film's work function less the substrate's, on the bare faces that join."}, "search": ["the learned potential PET-MAD, with D3's dispersion, relaxed 32 placings, and has a work of separation of 4.04 J/m² for this one", "NiGe ends, before relaxing and in one cell of its face, in Ge₂, Ni₂ at 0.8 Å, Ni₂ at 1.2 Å, Ge₂ at 2.0 Å"], "other_endings": [], "bonding": "shortest distance across 2.39 Å (V–Ge, the film's atom first); contacts within 1.17 times their covalent radii and 0.7 Å of both atoms' shortest: V–Ge 19.6 per nm² at 2.39–2.80 Å, V–Ni 29.4 per nm² at 2.49–3.11 Å", "structure": {"cell_A": [[0.0, 6.716, 0.0], [-10.63, 0.0, 0.0], [0.0, 0.0, 35.84]], "symbols": "Ge Ge Ni Ni Ni Ni Ge Ge Ge Ge Ni Ni Ni Ni Ge Ge Ge Ge Ni Ni Ni Ni Ge Ge Ge Ge Ni Ni Ni Ni Ge Ge Ge Ge Ni Ni Ni Ni Ge Ge Ge Ge Ni Ni Ni Ni Ge Ge Ge Ge Ni Ni Ni Ni Ge Ge Ge Ge Ni Ni Ni Ni Ge Ge V V V V V V V V V V V V V V V V V V V V V V V V V V V V V V V V V V V V V V V V V V V V V V V V V V V V V V V V V V V V V V V V V V", "substrate_atoms": 64, "positions_from_the_learned_potential_A": [[-3.6, 6.66, 6.78], [-4.37, 3.31, 6.78], [-2.68, 1.95, 7.62], [-10.6, 5.31, 7.62], [-2.73, 4.66, 7.84], [-5.24, 1.3, 7.84], [-1.65, 6.65, 8.54], [-1.01, 3.29, 8.55], [-3.71, 1.51, 9.65], [-4.27, 4.87, 9.65], [-2.6, 3.47, 10.42], [-0.06, 0.11, 10.42], [-2.67, 6.29, 10.75], [-5.3, 2.93, 10.74], [-1.63, 1.53, 11.57], [-1.03, 4.89, 11.57], [-3.65, 3.21, 12.54], [-4.27, 6.57, 12.53], [-2.63, 5.17, 13.41], [-0.05, 1.84, 13.34], [-2.69, 1.26, 13.72], [-5.26, 4.59, 13.67], [-1.63, 3.23, 14.58], [-1.03, 6.59, 14.56], [-3.74, 4.93, 15.54], [-4.29, 1.69, 15.53], [-2.77, 0.23, 16.42], [-10.61, 3.52, 16.48], [-2.73, 3.04, 16.77], [-5.29, 6.21, 16.71], [-1.55, 5.11, 17.12], [-0.99, 1.53, 17.22], [-8.92, 6.66, 6.78], [-9.68, 3.31, 6.78], [-8.0, 1.95, 7.62], [-5.29, 5.31, 7.62], [-8.05, 4.66, 7.84], [-10.55, 1.3, 7.84], [-6.96, 6.65, 8.54], [-6.32, 3.29, 8.55], [-9.02, 1.51, 9.65], [-9.58, 4.87, 9.65], [-7.91, 3.47, 10.42], [-5.37, 0.11, 10.42], [-7.99, 6.29, 10.75], [-10.61, 2.93, 10.74], [-6.95, 1.53, 11.57], [-6.34, 4.89, 11.57], [-8.98, 3.21, 12.53], [-9.62, 6.57, 12.53], [-7.94, 5.2, 13.36], [-5.32, 1.83, 13.36], [-7.98, 1.25, 13.65], [-10.62, 4.6, 13.65], [-6.91, 3.21, 14.55], [-6.24, 6.59, 14.44], [-9.04, 4.83, 15.4], [-9.61, 1.57, 15.4], [-7.9, 0.13, 16.04], [-5.36, 3.59, 16.61], [-8.13, 2.84, 16.64], [-10.26, 6.37, 16.67], [-7.22, 4.93, 17.21], [-6.31, 1.49, 17.16], [-2.75, 3.49, 29.06], [-1.29, 3.8, 27.16], [-2.74, 3.5, 25.08], [-1.27, 3.78, 23.04], [-2.74, 3.44, 21.0], [-1.29, 3.56, 19.02], [-4.68, 5.32, 29.06], [-3.22, 5.63, 27.16], [-4.67, 5.33, 25.08], [-3.19, 5.6, 23.06], [-4.63, 5.31, 21.07], [-3.33, 5.51, 18.85], [-1.78, 5.93, 29.06], [-0.33, 6.24, 27.16], [-1.77, 5.94, 25.08], [-0.3, 6.24, 23.03], [-1.77, 5.86, 20.98], [-0.39, 6.23, 19.04], [-3.71, 1.05, 29.06], [-2.26, 1.35, 27.16], [-3.7, 1.05, 25.08], [-2.23, 1.34, 23.07], [-3.7, 1.02, 21.1], [-2.44, 1.23, 19.13], [-5.64, 2.88, 29.06], [-4.19, 3.19, 27.16], [-5.63, 2.89, 25.08], [-4.18, 3.19, 23.07], [-5.64, 2.9, 21.04], [-4.2, 3.12, 18.95], [-7.58, 4.71, 29.06], [-6.12, 5.02, 27.16], [-7.57, 4.72, 25.08], [-6.14, 5.03, 23.07], [-7.62, 4.77, 20.98], [-5.95, 5.1, 19.21], [-6.61, 0.44, 29.06], [-5.16, 0.74, 27.16], [-6.6, 0.44, 25.08], [-5.18, 0.75, 23.08], [-6.64, 0.49, 20.99], [-5.1, 0.74, 19.18], [-8.54, 2.27, 29.06], [-7.09, 2.58, 27.16], [-8.53, 2.27, 25.08], [-7.12, 2.6, 23.05], [-8.56, 2.32, 20.92], [-7.07, 2.83, 19.04], [-10.48, 4.1, 29.06], [-9.02, 4.41, 27.16], [-10.47, 4.11, 25.08], [-9.03, 4.43, 23.02], [-10.46, 4.1, 20.92], [-9.12, 4.47, 18.82], [-9.51, 6.54, 29.06], [-8.06, 0.13, 27.16], [-9.5, 6.55, 25.08], [-8.07, 0.15, 23.01], [-9.5, 6.58, 20.88], [-8.04, 0.25, 18.77], [-0.81, 1.66, 29.06], [-9.99, 1.97, 27.16], [-0.8, 1.66, 25.08], [-9.97, 1.97, 23.02], [-0.79, 1.63, 21.0], [-9.86, 2.0, 18.87]], "relaxed_positions_A": [[-3.6, 6.66, 6.78], [-4.37, 3.31, 6.78], [-2.68, 1.95, 7.62], [-10.6, 5.31, 7.62], [-2.73, 4.66, 7.84], [-5.24, 1.3, 7.84], [-1.65, 6.65, 8.54], [-1.01, 3.29, 8.55], [-3.71, 1.51, 9.65], [-4.27, 4.87, 9.65], [-2.6, 3.47, 10.42], [-0.06, 0.11, 10.42], [-2.67, 6.29, 10.75], [-5.3, 2.93, 10.74], [-1.63, 1.53, 11.57], [-1.03, 4.89, 11.57], [-3.65, 3.21, 12.55], [-4.27, 6.57, 12.54], [-2.63, 5.17, 13.43], [-0.05, 1.83, 13.34], [-2.69, 1.27, 13.73], [-5.26, 4.6, 13.66], [-1.62, 3.23, 14.61], [-1.02, 6.59, 14.59], [-3.74, 4.93, 15.58], [-4.31, 1.67, 15.57], [-2.81, 0.22, 16.52], [-10.6, 3.51, 16.55], [-2.74, 3.0, 16.8], [-5.32, 6.21, 16.78], [-1.58, 5.07, 17.14], [-0.99, 1.51, 17.24], [-8.92, 6.66, 6.78], [-9.68, 3.31, 6.78], [-8.0, 1.95, 7.62], [-5.29, 5.31, 7.62], [-8.05, 4.66, 7.84], [-10.55, 1.3, 7.84], [-6.96, 6.65, 8.54], [-6.32, 3.29, 8.55], [-9.02, 1.51, 9.65], [-9.58, 4.87, 9.65], [-7.91, 3.47, 10.42], [-5.37, 0.11, 10.42], [-7.99, 6.29, 10.75], [-10.61, 2.93, 10.74], [-6.95, 1.53, 11.57], [-6.34, 4.89, 11.57], [-8.98, 3.2, 12.54], [-9.62, 6.57, 12.54], [-7.94, 5.18, 13.37], [-5.32, 1.82, 13.38], [-7.99, 1.25, 13.66], [-10.63, 4.6, 13.66], [-6.9, 3.21, 14.58], [-6.26, 6.58, 14.48], [-9.04, 4.82, 15.42], [-9.63, 1.55, 15.45], [-7.91, 0.13, 16.09], [-5.34, 3.6, 16.67], [-8.16, 2.82, 16.69], [-10.26, 6.33, 16.72], [-7.23, 4.91, 17.26], [-6.33, 1.5, 17.2], [-2.72, 3.48, 29.08], [-1.27, 3.79, 27.17], [-2.71, 3.49, 25.09], [-1.23, 3.77, 23.07], [-2.72, 3.43, 21.06], [-1.3, 3.57, 19.07], [-4.66, 5.32, 29.08], [-3.2, 5.63, 27.17], [-4.65, 5.32, 25.09], [-3.17, 5.59, 23.09], [-4.62, 5.31, 21.12], [-3.36, 5.5, 18.89], [-1.76, 5.93, 29.08], [-0.3, 6.24, 27.17], [-1.75, 5.94, 25.09], [-0.28, 6.24, 23.06], [-1.75, 5.85, 21.03], [-0.45, 6.21, 19.07], [-3.69, 1.04, 29.08], [-2.24, 1.35, 27.17], [-3.68, 1.05, 25.09], [-2.2, 1.32, 23.11], [-3.68, 1.02, 21.16], [-2.44, 1.24, 19.17], [-5.62, 2.87, 29.08], [-4.17, 3.18, 27.17], [-5.61, 2.88, 25.09], [-4.16, 3.18, 23.11], [-5.63, 2.89, 21.1], [-4.22, 3.1, 18.99], [-7.56, 4.71, 29.08], [-6.1, 5.01, 27.17], [-7.55, 4.71, 25.09], [-6.14, 5.03, 23.11], [-7.62, 4.76, 21.02], [-5.95, 5.09, 19.27], [-6.59, 0.43, 29.08], [-5.14, 0.74, 27.17], [-6.58, 0.44, 25.09], [-5.16, 0.75, 23.1], [-6.65, 0.49, 21.04], [-5.1, 0.75, 19.22], [-8.52, 2.26, 29.08], [-7.07, 2.57, 27.17], [-8.51, 2.27, 25.09], [-7.1, 2.59, 23.08], [-8.56, 2.31, 20.96], [-7.08, 2.82, 19.11], [-10.46, 4.1, 29.08], [-9.0, 4.4, 27.17], [-10.45, 4.1, 25.09], [-9.0, 4.43, 23.04], [-10.44, 4.09, 20.96], [-9.14, 4.46, 18.86], [-9.49, 6.54, 29.08], [-8.04, 0.13, 27.17], [-9.48, 6.55, 25.09], [-8.04, 0.15, 23.03], [-9.5, 6.56, 20.9], [-8.05, 0.26, 18.81], [-0.79, 1.65, 29.08], [-9.97, 1.96, 27.17], [-0.78, 1.66, 25.09], [-9.96, 1.97, 23.03], [-0.77, 1.62, 21.03], [-9.87, 1.96, 18.89]], "largest_force_eV_per_A": 0.027}, "run_times": ["structure search with the learned potential PET-MAD and D3 (130 atoms): 181 s on 16 vCPUs (AMD EPYC).", "r²SCAN+rVV10 relaxation of a slab in our DFT code, 3 runs (64 to 130 atoms): 46 to 590 s each on 16 vCPUs (AMD EPYC, Intel Xeon).", "r²SCAN+rVV10 single point of a slab in our DFT code (130 atoms): 242 s on 60 vCPUs (Intel Xeon).", "r²SCAN+rVV10 single point of a slab in our DFT code, 2 runs (64 to 66 atoms): 43 to 82 s each on 16 vCPUs (AMD EPYC)."]}